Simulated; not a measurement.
{"series": "IrCl3* + H* → IrCl2* + HCl*, on the clean faces of conductors", "what_changes": "the face", "about": "These values are gathered from the members' own records, and the series may have further members that aren't given here. A pair of members is compared in the methods that have both. The methods disagree on it if two put it in opposite orders, each by more than any stated margin, and it's otherwise too close to tell if one is within that margin. Signs are counted likewise. A percentage is null where the mean size is within the margin. Agreement between methods doesn't show that they're right.", "quantities": [{"quantity": "the reaction's energy, in eV", "methods_and_checks": ["Plane-wave PAW DFT. rev-vdW-DF2 made the structures and vibrations, from starts that learned potentials proposed, and r²SCAN+rVV10, optB88-vdW and RPBE are single points on those structures. optB88-vdW is close kin to rev-vdW-DF2, so their agreement shows little, and RPBE has no dispersion, so it binds large fragments too weakly. A star marks what is adsorbed. Each fragment is alone in its cell on a clean face, where a film that grows is crowded and rough. Energies are electronic, with no zero-point energy unless they say so. Against 9 binding energies of H, O and small molecules on Ru, Rh and Ir, derived from measurements, the mean absolute error was 0.33 eV (29% of the mean size) in rev-vdW-DF2, 0.49 (43%) in r²SCAN+rVV10, 0.33 (29%) in optB88-vdW and 0.29 (25%) in RPBE. In rev-vdW-DF2, all of them were too strong. RPBE's error is mostly that of NH₃ and two alkanes, which it binds too weakly or not at all. In rev-vdW-DF2, 7 differences between them of over 0.2 eV (0.61 on average) were 25% off, and 100% had the right sign. So rev-vdW-DF2 missed our pass mark (0.2 eV and 25%, with differences under 50% off and 85% right in sign). Trends between faces are barely tested. No measured case had a halogen, a precursor or a large ligand, or was on Mo or a compound. In all 26 whole reactions that were checked against tabulated enthalpies (of metal halides, carbonyls and RuO₄), all four methods put the way from the gaseous precursor to the film too far uphill, by a mean 1.6 to 1.9 eV a molecule (47% to 57% of the mean size). Their spread doesn't show this error, and how it's shared among the steps is unknown."], "members": [{"member": "Ir(111)", "note": "IrCl2* is 0.15 eV higher in rev-vdW-DF2 in the lowest pose found with no bond past the usual limit.", "rev-vdW-DF2": 0.88, "r²SCAN+rVV10": 1.01, "optB88-vdW": 0.86, "RPBE": 0.73}, {"member": "IrSi(011)", "note": "IrCl3* is 0.27 eV higher in rev-vdW-DF2 in the lowest pose found with no bond past the usual limit.", "rev-vdW-DF2": 0.42, "r²SCAN+rVV10": 0.62, "optB88-vdW": 0.45, "RPBE": 0.3}], "agreement": {"margin": 0.05, "all methods but RPBE": {"on_each_member's_sign": {"agree": 2, "disagree": 0}, "on_each_pair's_order": {"agree": 1, "disagree": 0}}, "all methods": {"on_each_member's_sign": {"agree": 2, "disagree": 0}, "on_each_pair's_order": {"agree": 1, "disagree": 0}}, "r²SCAN+rVV10 against rev-vdW-DF2": {"on_each_member's_sign": {"agree": 2, "disagree": 0}, "on_each_pair's_order": {"agree": 1, "disagree": 0}, "mean_difference": 0.165, "mean_absolute_difference_as_percent_of_the_mean_size": 25.4, "mean_absolute_difference_in_changes_between_members_as_percent_of_their_mean_size": 15.2}, "optB88-vdW against rev-vdW-DF2": {"on_each_member's_sign": {"agree": 2, "disagree": 0}, "on_each_pair's_order": {"agree": 1, "disagree": 0}, "mean_difference": 0.005, "mean_absolute_difference_as_percent_of_the_mean_size": 3.8, "mean_absolute_difference_in_changes_between_members_as_percent_of_their_mean_size": 10.9}, "RPBE against rev-vdW-DF2": {"on_each_member's_sign": {"agree": 2, "disagree": 0}, "on_each_pair's_order": {"agree": 1, "disagree": 0}, "mean_difference": -0.135, "mean_absolute_difference_as_percent_of_the_mean_size": 20.8, "mean_absolute_difference_in_changes_between_members_as_percent_of_their_mean_size": 6.5}}}, {"quantity": "the barrier, as the rise from the reactants to the highest of them, the top and the products, in eV", "methods_and_checks": ["Plane-wave PAW DFT. rev-vdW-DF2 made the structures and vibrations, from starts that learned potentials proposed, and r²SCAN+rVV10, optB88-vdW and RPBE are single points on those structures. optB88-vdW is close kin to rev-vdW-DF2, so their agreement shows little, and RPBE has no dispersion, so it binds large fragments too weakly. A star marks what is adsorbed. Each fragment is alone in its cell on a clean face, where a film that grows is crowded and rough. Energies are electronic, with no zero-point energy unless they say so. Against 15 barriers of small molecules on Ru, Rh, Ir and NiAl, derived from measurements (three are those of functionals that match molecular beams, one of them RPBE), the mean absolute error was 0.41 eV (46% of the mean size) in rev-vdW-DF2, 0.50 (55%) in r²SCAN+rVV10, 0.35 (39%) in optB88-vdW and 0.16 (18%) in RPBE. On average rev-vdW-DF2 put the 7 from the gas 0.56 eV (77%) too low, the 5 splittings on the surface 0.29 eV (31%) too low and the 3 recombinations 0.28 eV (22%) too high. In rev-vdW-DF2, 29 differences between them of over 0.2 eV (0.87 on average) were 58% off, and 86% had the right sign. So rev-vdW-DF2 missed our pass mark (0.2 eV and 25%, with differences under 50% off and 85% right in sign). RPBE met it. Trends between faces are barely tested. No measured case had a halogen, a precursor or a large ligand, or was on Mo or a silicide. In all 26 whole reactions that were checked against tabulated enthalpies (of metal halides, carbonyls and RuO₄), all four methods put the way from the gaseous precursor to the film too far uphill, by a mean 1.6 to 1.9 eV a molecule (47% to 57% of the mean size). Their spread doesn't show this error, and how it's shared among the steps is unknown."], "members": [{"member": "Ir(111)", "note": "On the lowest proposed path DFT couldn't converge this step's saddle, so the barrier is only an estimate, which may be too high or too low. IrCl2* is 0.15 eV higher in rev-vdW-DF2 in the lowest pose found with no bond past the usual limit. ", "rev-vdW-DF2": 1.01, "r²SCAN+rVV10": 1.14, "optB88-vdW": 1.0, "RPBE": 0.9}, {"member": "IrSi(011)", "note": "IrCl3* is 0.27 eV higher in rev-vdW-DF2 in the lowest pose found with no bond past the usual limit. ", "rev-vdW-DF2": 1.06, "r²SCAN+rVV10": 1.25, "optB88-vdW": 1.06, "RPBE": 0.89}], "agreement": {"margin": 0.05, "all methods but RPBE": {"on_each_member's_sign": {"agree": 2, "disagree": 0}, "on_each_pair's_order": {"agree": 0, "disagree": 0, "too_close_to_tell": 1}}, "all methods": {"on_each_member's_sign": {"agree": 2, "disagree": 0}, "on_each_pair's_order": {"agree": 0, "disagree": 0, "too_close_to_tell": 1}}, "r²SCAN+rVV10 against rev-vdW-DF2": {"on_each_member's_sign": {"agree": 2, "disagree": 0}, "on_each_pair's_order": {"agree": 0, "disagree": 0, "too_close_to_tell": 1}, "mean_difference": 0.16, "mean_absolute_difference_as_percent_of_the_mean_size": 15.5, "mean_absolute_difference_in_changes_between_members_as_percent_of_their_mean_size": 120.0}, "optB88-vdW against rev-vdW-DF2": {"on_each_member's_sign": {"agree": 2, "disagree": 0}, "on_each_pair's_order": {"agree": 0, "disagree": 0, "too_close_to_tell": 1}, "mean_difference": -0.005, "mean_absolute_difference_as_percent_of_the_mean_size": 0.5, "mean_absolute_difference_in_changes_between_members_as_percent_of_their_mean_size": 20.0}, "RPBE against rev-vdW-DF2": {"on_each_member's_sign": {"agree": 2, "disagree": 0}, "on_each_pair's_order": {"agree": 0, "disagree": 0, "too_close_to_tell": 1}, "mean_difference": -0.14, "mean_absolute_difference_as_percent_of_the_mean_size": 13.5, "mean_absolute_difference_in_changes_between_members_as_percent_of_their_mean_size": 120.0}}}]}